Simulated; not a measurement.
{"material": "amorphous Ba₀.₇Zr₀.₃O₁.₃ on Si", "family": "amorphous insulators on silicon, germanium and other cubic channels", "design": {"channel": "Si", "host": "Ba", "guest": "Zr", "share": 0.3, "nitrogen": 0}, "what": "one periodic stack of amorphous Ba₀.₇Zr₀.₃O₁.₃ and Si(001), with two interfaces", "formula": "Ba31Zr13O73Si88", "method": "A stack is periodic, with two abrupt interfaces on Si(001), and has no native oxide, interlayer, hydrogen or fixed charge. The insulator has just enough extra anions to take the electrons of the faces' cut bonds. The insulator was melted and quenched between the faces by the learned potential PET-MAD, with every mass set to 25 u, under restraints that keep the channel whole, its back bonds free of anions, the anions apart and the film unpolarised. Then r²SCAN relaxed it for up to about eight steps at one k-point, with the channel's inner planes held, and lined up the two sides by the potentials at their atoms. The insulator's edges are medians over 6 cells of the glass alone, which PET-MAD quenched and r²SCAN relaxed. They are from PBE0 with 1/ε∞ of exact exchange, in one snapshot of PET-MAD's zero-point and 300 K vibrations. The channel's edges are HSE06's at r²SCAN's lattice, with the valence edge raised as spin–orbit coupling raises r²SCAN's. The code is our DFT code, but for the channel's lattice and spin–orbit shift and the glass's ε∞, which are VASP's.", "check_against_measurements": {"summary": "This method failed its check, against internal photoemission from one group on 12 channels and photoemission from seven groups on silicon. Between channels, a change in the insulator's conduction edge over the channel's valence edge was 0.68 eV off (root mean square), where 0.5 was allowed and predicting no change gives 0.70. A change of insulator was 0.69 eV off for electrons, against 0.64, and 0.87 for holes, against 0.92. Without silica, both were about twice as far off as predicting no change. Against internal photoemission, the conduction edges of insulators other than silica lay 0.5 eV too low on silicon, on average, and 0.5 eV too high on germanium. Barriers for holes were 0.7 eV too high on average, and Al₂O₃'s and HfO₂'s on silicon 0.9 to 2.3 eV too high. Nine of the alloy channels weren't compared, SiGe among them. The channel's gap, which the barrier for electrons subtracts, is unchecked, as are the density, the permittivity and the bonds.", "properties": {}}, "caveats": ["The potential feels no long-range field, and it sets where the ions near the interface end up, and so the interface's dipole. Melting eight pairs again in r²SCAN moved their mean barriers by up to 0.7 eV, and the standard errors leave that out.", "A stack has a gap if r²SCAN gives it over 0.3 eV at its one k-point. The others are averaged in, and the mean is unsound if they are the majority.", "By our own rule, a cell is partly crystallised if its cations' strongest Bragg peak is over half a perfect crystal's. Glassy ones have 0.15 to 0.4 of it, and some lie between.", "The hybrid's gaps of these glasses can miss those of real films by about 2 eV either way. Silica's is 9.9 eV against a measured 8.9 (Afanas'ev and Stesmans, 2000)."], "this_stack": {"electron_barrier_ev": 1.239, "hole_barrier_ev": 2.529, "r2scan_gap_at_one_k_point_ev": 1.094}, "mean_of_all_stacks": {"electron_barrier_ev": 1.215, "hole_barrier_ev": 2.553, "percent_with_a_gap": 90.0}, "partly_crystallised": false, "strongest_bragg_peak_of_the_cations": 0.451, "mean_atom_of_the_channel_faces": {"bonds_to_insulator_anions": 2.0, "bonds_to_insulator_cations": 0.0, "bonds_along_the_face": 0.0, "share_with_under_four_bonds": 0.0}, "largest_force_left_ev_angstrom": 0.222, "quench_ps": 14.1, "structure_from_learned_potential": {"lattice_angstrom": [[10.88, 0.0, 0.0], [0.0, 10.88, 0.0], [0.0, 0.0, 34.528]], "sites_fractional": [["Si", 0.9843, 0.9753, 0.3963], ["Si", 0.2588, 0.2743, 0.3949], ["Si", 0.9768, 0.4876, 0.395], ["Si", 0.2804, 0.7729, 0.3969], ["Si", 0.4768, 0.0002, 0.3924], ["Si", 0.7704, 0.2643, 0.3977], ["Si", 0.4776, 0.4702, 0.3986], ["Si", 0.7627, 0.7735, 0.3957], ["Si", 0.1236, 0.3849, 0.3555], ["Si", 0.3633, 0.1321, 0.3534], ["Si", 0.1273, 0.8695, 0.3566], ["Si", 0.3803, 0.6225, 0.3584], ["Si", 0.6239, 0.3703, 0.3579], ["Si", 0.8789, 0.1237, 0.3574], ["Si", 0.6249, 0.8848, 0.3561], ["Si", 0.8663, 0.6261, 0.3556], ["Si", 0.0023, 0.251, 0.3166], ["Si", 0.2453, 0.9988, 0.3152], ["Si", 0.9992, 0.7473, 0.3162], ["Si", 0.2519, 0.5055, 0.3162], ["Si", 0.5003, 0.2493, 0.3158], ["Si", 0.7521, 0.0037, 0.3158], ["Si", 0.5026, 0.7501, 0.317], ["Si", 0.7447, 0.498, 0.3161], ["Si", 0.125, 0.125, 0.2757], ["Si", 0.375, 0.375, 0.2757], ["Si", 0.125, 0.625, 0.2757], ["Si", 0.375, 0.875, 0.2757], ["Si", 0.625, 0.125, 0.2757], ["Si", 0.875, 0.375, 0.2757], ["Si", 0.625, 0.625, 0.2757], ["Si", 0.875, 0.875, 0.2757], ["Si", 0.0, 0.0, 0.2363], ["Si", 0.25, 0.25, 0.2363], ["Si", 0.0, 0.5, 0.2363], ["Si", 0.25, 0.75, 0.2363], ["Si", 0.5, 0.0, 0.2363], ["Si", 0.75, 0.25, 0.2363], ["Si", 0.5, 0.5, 0.2363], ["Si", 0.75, 0.75, 0.2363], ["Si", 0.125, 0.375, 0.1969], ["Si", 0.375, 0.125, 0.1969], ["Si", 0.125, 0.875, 0.1969], ["Si", 0.375, 0.625, 0.1969], ["Si", 0.625, 0.375, 0.1969], ["Si", 0.875, 0.125, 0.1969], ["Si", 0.625, 0.875, 0.1969], ["Si", 0.875, 0.625, 0.1969], ["Si", 0.0, 0.25, 0.1575], ["Si", 0.25, 0.0, 0.1575], ["Si", 0.0, 0.75, 0.1575], ["Si", 0.25, 0.5, 0.1575], ["Si", 0.5, 0.25, 0.1575], ["Si", 0.75, 0.0, 0.1575], ["Si", 0.5, 0.75, 0.1575], ["Si", 0.75, 0.5, 0.1575], ["Si", 0.125, 0.125, 0.1182], ["Si", 0.375, 0.375, 0.1182], ["Si", 0.125, 0.625, 0.1182], ["Si", 0.375, 0.875, 0.1182], ["Si", 0.625, 0.125, 0.1182], ["Si", 0.875, 0.375, 0.1182], ["Si", 0.625, 0.625, 0.1182], ["Si", 0.875, 0.875, 0.1182], ["Si", 0.0043, 0.996, 0.0787], ["Si", 0.2432, 0.2573, 0.0799], ["Si", 0.998, 0.5027, 0.0778], ["Si", 0.2475, 0.7529, 0.0787], ["Si", 0.4977, 0.003, 0.0783], ["Si", 0.7479, 0.2529, 0.0779], ["Si", 0.5081, 0.4928, 0.079], ["Si", 0.7456, 0.7555, 0.0795], ["Si", 0.1231, 0.3805, 0.0377], ["Si", 0.3705, 0.1354, 0.0422], ["Si", 0.1267, 0.873, 0.0355], ["Si", 0.3809, 0.6252, 0.0452], ["Si", 0.6299, 0.3724, 0.0338], ["Si", 0.8791, 0.1273, 0.0426], ["Si", 0.6228, 0.8801, 0.0386], ["Si", 0.8712, 0.6325, 0.0404], ["Si", 0.0116, 0.2332, 0.0007], ["Si", 0.2329, 0.0336, 0.002], ["Si", 0.9681, 0.771, 0.9979], ["Si", 0.2752, 0.4951, 0.0044], ["Si", 0.466, 0.2703, 0.9982], ["Si", 0.7687, 0.9945, 0.0029], ["Si", 0.5128, 0.729, 0.0037], ["Si", 0.7357, 0.5337, 0.9979], ["Zr", 0.995, 0.9735, 0.5498], ["O", 0.504, 0.0663, 0.4333], ["O", 0.5852, 0.3889, 0.8715], ["Ba", 0.2932, 0.9829, 0.7327], ["O", 0.1779, 0.4951, 0.7075], ["Ba", 0.5852, 0.9117, 0.9196], ["Zr", 0.2729, 0.3789, 0.6649], ["O", 0.4466, 0.0851, 0.8782], ["Ba", 0.4527, 0.553, 0.9141], ["O", 0.6239, 0.9153, 0.8401], ["O", 0.3776, 0.3911, 0.9903], ["O", 0.2662, 0.3012, 0.9032], ["Ba", 0.0883, 0.69, 0.8333], ["O", 0.95, 0.2658, 0.9595], ["Ba", 0.273, 0.0191, 0.4642], ["O", 0.529, 0.5073, 0.4407], ["Ba", 0.7104, 0.2838, 0.9275], ["O", 0.18, 0.0379, 0.8902], ["Ba", 0.7242, 0.4304, 0.7043], ["O", 0.9334, 0.9518, 0.6032], ["Ba", 0.0981, 0.0924, 0.6414], ["O", 0.4462, 0.7455, 0.602], ["O", 0.9246, 0.7606, 0.5387], ["O", 0.7119, 0.7378, 0.4381], ["O", 0.2441, 0.7428, 0.4411], ["O", 0.8721, 0.8877, 0.9894], ["O", 0.4454, 0.413, 0.6907], ["Ba", 0.3779, 0.5946, 0.7404], ["O", 0.7592, 0.6424, 0.6054], ["O", 0.8755, 0.872, 0.4077], ["O", 0.7313, 0.0589, 0.9627], ["O", 0.8467, 0.8931, 0.7061], ["O", 0.862, 0.0522, 0.5181], ["Ba", 0.6566, 0.8488, 0.5705], ["Ba", 0.4523, 0.6895, 0.4862], ["Ba", 0.5303, 0.5227, 0.5844], ["O", 0.1796, 0.1928, 0.8123], ["O", 0.4942, 0.3834, 0.7772], ["O", 0.3837, 0.8836, 0.404], ["Ba", 0.6747, 0.5422, 0.8284], ["O", 0.8762, 0.44, 0.5255], ["Zr", 0.167, 0.03, 0.833], ["O", 0.3117, 0.2378, 0.6263], ["O", 0.1521, 0.5279, 0.7851], ["O", 0.5533, 0.973, 0.6384], ["Ba", 0.2348, 0.7811, 0.9316], ["Ba", 0.0846, 0.4494, 0.9217], ["O", 0.4111, 0.7937, 0.8822], ["Ba", 0.0808, 0.2666, 0.7487], ["Zr", 0.8311, 0.6705, 0.9124], ["Ba", 0.298, 0.4011, 0.8328], ["O", 0.6793, 0.6246, 0.529], ["O", 0.5886, 0.2878, 0.562], ["Ba", 0.3436, 0.0124, 0.5622], ["Ba", 0.5803, 0.186, 0.8275], ["O", 0.073, 0.1343, 0.5666], ["O", 0.277, 0.499, 0.6231], ["Ba", 0.7557, 0.5158, 0.4633], ["Zr", 0.4258, 0.8471, 0.6486], ["O", 0.9101, 0.5721, 0.8743], ["Ba", 0.2202, 0.3396, 0.562], ["Zr", 0.8094, 0.9565, 0.841], ["O", 0.0056, 0.5438, 0.5934], ["Zr", 0.4615, 0.2647, 0.7341], ["Zr", 0.9434, 0.9145, 0.7524], ["Ba", 0.5429, 0.2093, 0.6312], ["O", 0.1565, 0.8991, 0.5285], ["O", 0.6615, 0.67, 0.8965], ["Zr", 0.0349, 0.5638, 0.7392], ["O", 0.0041, 0.9457, 0.8237], ["O", 0.4736, 0.103, 0.764], ["O", 0.6177, 0.2202, 0.7058], ["O", 0.5142, 0.9094, 0.5178], ["Zr", 0.9675, 0.4499, 0.6413], ["O", 0.1176, 0.1267, 0.9894], ["Ba", 0.6913, 0.9768, 0.4684], ["O", 0.7971, 0.1075, 0.8701], ["O", 0.3536, 0.5426, 0.5353], ["O", 0.2626, 0.9209, 0.645], ["O", 0.0167, 0.7427, 0.7578], ["O", 0.9027, 0.4509, 0.7556], ["O", 0.6186, 0.6273, 0.9904], ["O", 0.4454, 0.8046, 0.705], ["O", 0.2885, 0.9089, 0.8101], ["O", 0.8139, 0.3578, 0.6376], ["O", 0.0341, 0.0083, 0.4392], ["O", 0.9311, 0.5654, 0.6844], ["Zr", 0.8479, 0.6018, 0.5558], ["O", 0.3228, 0.1831, 0.517], ["Ba", 0.6371, 0.9839, 0.7204], ["Ba", 0.9019, 0.7735, 0.6466], ["O", 0.7972, 0.9847, 0.7822], ["O", 0.8568, 0.8462, 0.8881], ["O", 0.9891, 0.7188, 0.9541], ["O", 0.7967, 0.5154, 0.9552], ["O", 0.2325, 0.5671, 0.9665], ["Ba", 0.2171, 0.6747, 0.5769], ["Ba", 0.8134, 0.2536, 0.5644], ["Ba", 0.9605, 0.0362, 0.9267], ["O", 0.881, 0.3701, 0.4062], ["O", 0.7407, 0.2246, 0.4421], ["O", 0.0007, 0.5451, 0.4371], ["O", 0.4823, 0.2085, 0.9556], ["O", 0.2273, 0.5786, 0.879], ["O", 0.2988, 0.0071, 0.9607], ["Ba", 0.4938, 0.2903, 0.4901], ["O", 0.1936, 0.2221, 0.433], ["O", 0.4857, 0.6815, 0.8051], ["Zr", 0.4544, 0.836, 0.8308], ["O", 0.3726, 0.3651, 0.4092], ["Ba", 0.9849, 0.2297, 0.4677], ["Zr", 0.3314, 0.1428, 0.916], ["Ba", 0.0282, 0.7597, 0.4681], ["O", 0.448, 0.7705, 0.9644], ["O", 0.0819, 0.3202, 0.6589], ["O", 0.2888, 0.2256, 0.7144], ["O", 0.0653, 0.0347, 0.7362]]}, "structure_after_r2scan": {"lattice_angstrom": [[10.88, 0.0, 0.0], [0.0, 10.88, 0.0], [0.0, 0.0, 34.528]], "sites_fractional": [["Si", 0.9864, 0.9763, 0.3933], ["Si", 0.2635, 0.277, 0.3935], ["Si", 0.9778, 0.4902, 0.3926], ["Si", 0.2829, 0.7705, 0.3944], ["Si", 0.4808, 0.9973, 0.3908], ["Si", 0.7729, 0.2655, 0.3959], ["Si", 0.4837, 0.4721, 0.3955], ["Si", 0.7643, 0.7741, 0.3942], ["Si", 0.126, 0.3859, 0.3547], ["Si", 0.366, 0.1313, 0.3531], ["Si", 0.1287, 0.8686, 0.3551], ["Si", 0.3831, 0.6224, 0.3564], ["Si", 0.6262, 0.3688, 0.356], ["Si", 0.8799, 0.1249, 0.3559], ["Si", 0.6271, 0.884, 0.3547], ["Si", 0.8662, 0.627, 0.3542], ["Si", 0.0036, 0.2526, 0.3159], ["Si", 0.247, 0.9993, 0.3147], ["Si", 0.9995, 0.7475, 0.3153], ["Si", 0.2532, 0.5056, 0.3152], ["Si", 0.5002, 0.2488, 0.315], ["Si", 0.7533, 0.0041, 0.315], ["Si", 0.5037, 0.7512, 0.316], ["Si", 0.7457, 0.4979, 0.3152], ["Si", 0.125, 0.125, 0.2757], ["Si", 0.375, 0.375, 0.2757], ["Si", 0.125, 0.625, 0.2757], ["Si", 0.375, 0.875, 0.2757], ["Si", 0.625, 0.125, 0.2757], ["Si", 0.875, 0.375, 0.2757], ["Si", 0.625, 0.625, 0.2757], ["Si", 0.875, 0.875, 0.2757], ["Si", 0.0, 0.0, 0.2363], ["Si", 0.25, 0.25, 0.2363], ["Si", 0.0, 0.5, 0.2363], ["Si", 0.25, 0.75, 0.2363], ["Si", 0.5, 0.0, 0.2363], ["Si", 0.75, 0.25, 0.2363], ["Si", 0.5, 0.5, 0.2363], ["Si", 0.75, 0.75, 0.2363], ["Si", 0.125, 0.375, 0.1969], ["Si", 0.375, 0.125, 0.1969], ["Si", 0.125, 0.875, 0.1969], ["Si", 0.375, 0.625, 0.1969], ["Si", 0.625, 0.375, 0.1969], ["Si", 0.875, 0.125, 0.1969], ["Si", 0.625, 0.875, 0.1969], ["Si", 0.875, 0.625, 0.1969], ["Si", 0.0, 0.25, 0.1575], ["Si", 0.25, 0.0, 0.1575], ["Si", 0.0, 0.75, 0.1575], ["Si", 0.25, 0.5, 0.1575], ["Si", 0.5, 0.25, 0.1575], ["Si", 0.75, 0.0, 0.1575], ["Si", 0.5, 0.75, 0.1575], ["Si", 0.75, 0.5, 0.1575], ["Si", 0.125, 0.125, 0.1182], ["Si", 0.375, 0.375, 0.1182], ["Si", 0.125, 0.625, 0.1182], ["Si", 0.375, 0.875, 0.1182], ["Si", 0.625, 0.125, 0.1182], ["Si", 0.875, 0.375, 0.1182], ["Si", 0.625, 0.625, 0.1182], ["Si", 0.875, 0.875, 0.1182], ["Si", 0.0039, 0.9947, 0.0786], ["Si", 0.2435, 0.2558, 0.0795], ["Si", 0.9994, 0.5003, 0.0776], ["Si", 0.2487, 0.7506, 0.0785], ["Si", 0.4987, 0.0013, 0.0782], ["Si", 0.7492, 0.2504, 0.0777], ["Si", 0.5078, 0.4917, 0.0788], ["Si", 0.7467, 0.7537, 0.079], ["Si", 0.1206, 0.3754, 0.0365], ["Si", 0.3686, 0.1305, 0.042], ["Si", 0.1236, 0.8675, 0.0355], ["Si", 0.3791, 0.6209, 0.0443], ["Si", 0.6275, 0.3676, 0.0337], ["Si", 0.8769, 0.1221, 0.0414], ["Si", 0.621, 0.876, 0.0379], ["Si", 0.8702, 0.6268, 0.0401], ["Si", 0.0106, 0.2243, 0.999], ["Si", 0.2306, 0.0261, 0.0026], ["Si", 0.966, 0.7638, 0.9973], ["Si", 0.2741, 0.4892, 0.0034], ["Si", 0.4633, 0.2647, 0.998], ["Si", 0.7678, 0.9874, 0.0015], ["Si", 0.5136, 0.7223, 0.0029], ["Si", 0.7348, 0.5263, 0.9979], ["Zr", 0.022, 0.9559, 0.5488], ["O", 0.5103, 0.0591, 0.4322], ["O", 0.5775, 0.3626, 0.8695], ["Ba", 0.3145, 0.9573, 0.7346], ["O", 0.2152, 0.4821, 0.7024], ["Ba", 0.5961, 0.8883, 0.9183], ["Zr", 0.2978, 0.3613, 0.66], ["O", 0.4519, 0.0601, 0.8795], ["Ba", 0.4559, 0.537, 0.9151], ["O", 0.6316, 0.8903, 0.8387], ["O", 0.377, 0.3862, 0.9884], ["O", 0.2614, 0.2719, 0.9011], ["Ba", 0.1054, 0.6545, 0.8298], ["O", 0.9497, 0.2531, 0.9571], ["Ba", 0.275, 0.021, 0.462], ["O", 0.5404, 0.5109, 0.4369], ["Ba", 0.7085, 0.2703, 0.9282], ["O", 0.1857, 0.0072, 0.8902], ["Ba", 0.7577, 0.3977, 0.7018], ["O", 0.9384, 0.9259, 0.5993], ["Ba", 0.1213, 0.0834, 0.6406], ["O", 0.48, 0.7207, 0.6015], ["O", 0.9801, 0.7306, 0.5372], ["O", 0.7143, 0.7386, 0.4369], ["O", 0.2509, 0.7359, 0.4387], ["O", 0.8706, 0.8802, 0.9878], ["O", 0.4741, 0.3822, 0.6863], ["Ba", 0.4067, 0.5648, 0.738], ["O", 0.8516, 0.5883, 0.6087], ["O", 0.8774, 0.8734, 0.4049], ["O", 0.7315, 0.0478, 0.9602], ["O", 0.8769, 0.8663, 0.7019], ["O", 0.8928, 0.0272, 0.5146], ["Ba", 0.6911, 0.8241, 0.572], ["Ba", 0.4667, 0.6951, 0.4807], ["Ba", 0.5555, 0.4984, 0.581], ["O", 0.2057, 0.1565, 0.811], ["O", 0.5191, 0.3558, 0.7734], ["O", 0.3861, 0.8812, 0.4014], ["Ba", 0.6807, 0.5104, 0.8287], ["O", 0.9017, 0.4131, 0.5199], ["Zr", 0.1808, 0.9973, 0.833], ["O", 0.3301, 0.2105, 0.6238], ["O", 0.1804, 0.4954, 0.7809], ["O", 0.5476, 0.9598, 0.6356], ["Ba", 0.2371, 0.7733, 0.9317], ["Ba", 0.0932, 0.4288, 0.9212], ["O", 0.418, 0.7641, 0.8819], ["Ba", 0.1098, 0.2391, 0.749], ["Zr", 0.8386, 0.6485, 0.9115], ["Ba", 0.3217, 0.3722, 0.8332], ["O", 0.7244, 0.613, 0.5334], ["O", 0.6069, 0.2686, 0.5579], ["Ba", 0.3765, 0.0053, 0.56], ["Ba", 0.5859, 0.1521, 0.8266], ["O", 0.0887, 0.1164, 0.568], ["O", 0.3255, 0.4732, 0.617], ["Ba", 0.7652, 0.5151, 0.4633], ["Zr", 0.4311, 0.8244, 0.6451], ["O", 0.9204, 0.5501, 0.8737], ["Ba", 0.2278, 0.3188, 0.5619], ["Zr", 0.8197, 0.9273, 0.8384], ["O", 0.0593, 0.4941, 0.5829], ["Zr", 0.4866, 0.2384, 0.7302], ["Zr", 0.9643, 0.8836, 0.7505], ["Ba", 0.5657, 0.1945, 0.6289], ["O", 0.1859, 0.8944, 0.5255], ["O", 0.6699, 0.6427, 0.8939], ["Zr", 0.0666, 0.5348, 0.7342], ["O", 0.0173, 0.9153, 0.821], ["O", 0.4971, 0.0757, 0.7601], ["O", 0.6438, 0.1902, 0.7027], ["O", 0.5511, 0.8953, 0.5194], ["Zr", 0.9747, 0.4406, 0.6328], ["O", 0.1187, 0.1201, 0.9875], ["Ba", 0.7024, 0.9795, 0.468], ["O", 0.8072, 0.0838, 0.8644], ["O", 0.3965, 0.5263, 0.5282], ["O", 0.2569, 0.8705, 0.6359], ["O", 0.0426, 0.7131, 0.7529], ["O", 0.939, 0.4138, 0.7493], ["O", 0.6208, 0.6227, 0.9886], ["O", 0.4582, 0.7846, 0.7013], ["O", 0.303, 0.8778, 0.8094], ["O", 0.8323, 0.328, 0.6331], ["O", 0.0402, 0.0116, 0.4354], ["O", 0.9658, 0.5441, 0.6809], ["Zr", 0.899, 0.5734, 0.5525], ["O", 0.3365, 0.1712, 0.5142], ["Ba", 0.6603, 0.9534, 0.7149], ["Ba", 0.9863, 0.7618, 0.6472], ["O", 0.8081, 0.9352, 0.7788], ["O", 0.8584, 0.8248, 0.887], ["O", 0.9893, 0.7107, 0.9535], ["O", 0.7959, 0.5016, 0.9553], ["O", 0.2328, 0.5588, 0.9646], ["Ba", 0.2499, 0.6531, 0.5707], ["Ba", 0.8314, 0.2273, 0.5609], ["Ba", 0.9629, 0.0207, 0.925], ["O", 0.8824, 0.3726, 0.4035], ["O", 0.7445, 0.2266, 0.4404], ["O", 0.0013, 0.549, 0.4347], ["O", 0.4817, 0.2017, 0.9554], ["O", 0.2394, 0.5458, 0.8756], ["O", 0.2985, 0.9924, 0.962], ["Ba", 0.4949, 0.301, 0.4883], ["O", 0.2004, 0.228, 0.4324], ["O", 0.4987, 0.6495, 0.8049], ["Zr", 0.4663, 0.8036, 0.8308], ["O", 0.3775, 0.369, 0.4066], ["Ba", 0.9916, 0.2334, 0.4656], ["Zr", 0.3361, 0.1212, 0.917], ["Ba", 0.0369, 0.7633, 0.4649], ["O", 0.4503, 0.7611, 0.9628], ["O", 0.1068, 0.318, 0.6499], ["O", 0.3117, 0.2012, 0.7114], ["O", 0.0845, 0.0079, 0.735]]}, "definitions": "The barrier for holes is the channel's valence edge less the insulator's, and that for electrons is the insulator's conduction edge less the channel's. By our own rule, the glass's valence edge passes over one filled level for every 20 anions, which in oxides usually puts it 0.2 to 0.7 eV under the highest, and with nitrogen can put it further. Its conduction edge passes over up to as many empty levels that are spread over fewer than ten atoms.", "run_times": ["r²SCAN and HSE06 on the channel's crystal in our DFT code (8 atoms): 26 s on 16 vCPUs (Intel Xeon).", "melt, quench and vibrations of the glass with PET-MAD, 6 runs (92 atoms): 1,248 to 2,220 s each on 4 vCPUs (AMD EPYC, Intel Xeon).", "r²SCAN relaxation of the glass in our DFT code, 6 runs (92 atoms): 288 to 543 s each on 16 vCPUs (AMD EPYC, Intel Xeon).", "levels of the glass in our DFT code, once with HSE06 and twice with dielectric-dependent PBE0, 6 runs (92 atoms): 293 to 688 s each on 16 vCPUs (AMD EPYC, Intel Xeon).", "melt and quench of the insulator on the channel with PET-MAD, 10 runs (205 atoms): 508 to 1,392 s each on 16 vCPUs (AMD EPYC, Intel Xeon).", "r²SCAN relaxation of the stack in our DFT code, 10 runs (205 atoms): 138 to 370 s each on 16 vCPUs (AMD EPYC, Intel Xeon)."]}